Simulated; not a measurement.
{"formula": "Cu2CdGeTeSe3", "space_group": "Cm", "property": "point defect", "of": {"defect": "Te vacancy"}, "method": {"name": "r²SCAN+rVV10 supercell at one k-point, searched from several starting structures in PBEsol, corrected for its size, and set against HSE06's band edges", "program": "VASP 6.6.1, with our DFT code for the band edges and the permittivity, and pydefect 0.10.1 for the correction", "known_error": "Seven anion vacancies' levels were 0.6 eV from measured ones on average; formation energies were 0.5 eV off for Schottky and Frenkel pairs, nearly all in halides, and a like calculation of neutral oxygen vacancies was 0.8 eV off."}, "notes": ["The remaining notes are on the crystal's structure and ground state.", "The ground state's two gaps alone don't show whether spin–orbit coupling has inverted the bands.", "r²SCAN+rVV10 puts Cu's and Ag's filled d levels too high, so such a compound's gap is typically 0.6 to 1.1 eV too narrow, and can close."], "caution": "Some of these results are doubtful; see the notes after them.", "structure": {"cell": {"a": 8.29, "b": 8.259, "c": 6.937, "beta": 125.91}, "sites": [["Cu", "4b", 0, 0.2365, 0], ["Cd", "2a", 0.4921, 0, 0.4749], ["Ge", "2a", 0.978, 0, 0.4824], ["Te", "2a", 0.3632, 0, 0.7678], ["Se", "2a", 0.8868, 0, 0.7536], ["Se", "4b", 0.3545, 0.2704, 0.2157]], "relaxed_in": "r²SCAN+rVV10", "starting_structure": "a calculated one from the Open Quantum Materials Database"}, "values": {"host_band_gap_eV": 0.8, "stable_charges": [0], "further_charges_may_be_stable": true, "transition_levels": [], "formation_energy_with_fermi_level_at_valence_band_top_eV": {"0": 1.65}, "formation_energy_with_fermi_level_in_mid_gap_eV": 1.65, "growth_for_these_energies": {"favours_the_defect": "most", "chemical_potentials_from_elements_at_0_K_eV": {"Te": -0.14}, "in_equilibrium_with": ["the phases into which the crystal would decompose, in its place", "elemental Ge", "solid GeTe from Alexandria"]}, "opposite_growth": {"chemical_potentials_from_elements_at_0_K_eV": {"Te": -0.08}, "in_equilibrium_with": ["the phases into which the crystal would decompose, in its place", "solid CdSe from the Materials Project", "solid GeTe from Alexandria", "solid Cu₅Ge₂Se₇ (structure by analogy)", "solid Cu₃GeTe₄ (structure by analogy)", "solid Cd₂GeSe₄ (structure by analogy)"], "adds_to_formation_energy_eV": 0.06}}, "ground_state": {"method": "r²SCAN+rVV10", "program": "our DFT code", "energy_above_hull_meV_per_atom": 17, "magnetic_order": "none"}, "notes_on_the_results": {"notes": ["Charges from +2 to 0 were calculated, in a supercell of 48 atoms whose images lie 10.8 Å apart. There, at one mean-value k-point, away from Γ, VASP relaxed six defect structures with PBEsol, and then, with r²SCAN+rVV10, the best at each charge that the defect held. A relaxation stops, often at its first step in the second functional, once it is predicted to gain under 4 meV more in the first or 8 meV in the second, and that gain is counted. One that runs out of steps may have up to 50 meV left. The size correction (after Kumagai and Oba) uses a static permittivity of 12.7 to 13.5 by axis, from our DFT code's perturbation theory with r²SCAN. That functional gives this crystal a direct gap of only 0.16 eV, so the permittivity is a rough one, from a coarse k-mesh that avoids the points of high symmetry.", "Aligned by the mean electrostatic potential, HSE06's valence-band top lies 0.48 eV below r²SCAN+rVV10's, and its conduction-band bottom 0.17 eV above r²SCAN+rVV10's, whose gap is 0.15 eV with the supercell's settings. These values leave out spin–orbit coupling, which narrows the ground state's gap by 0.07 eV. Unless it is said below, a deep level stays put while those edges move, so its depth changes by that edge's shift.", "The defect is neutral at every Fermi level, with no level in the gap.", "At a charge of 0, its 2 nearest Cu (at first 2.54 Å away) move about 0.45 Å outwards, its nearest Ge (at first 2.59 Å away) moves about 0.55 Å inwards, and its nearest Cd (at first 2.80 Å away) moves about 0.3 Å outwards.", "These energies put the crystal 17 meV per atom above its competing phases of other formulas, which is within the functional's error, so it is taken as level with them, which narrows the chemical potentials' range or fixes them.", "No run was made at a negative charge, since the search stops where PBEsol shows no level of the defect's own for more electrons, so such a state isn't ruled out."]}, "run_times": {"this_property": ["Our DFT code, r²SCAN single point, 2 runs (8 atoms): 12 s (60 k-points) and 26 s (200 k-points) on 4 vCPUs (AMD EPYC).", "Our DFT code, r²SCAN single point with band energies (8 atoms, 128 k-points, bands at 172 k-points): 19 s on 16 vCPUs (AMD EPYC).", "Our DFT code, r²SCAN single point with band energies (8 atoms, 128 k-points, bands at 15 k-points): 20 s on 4 vCPUs (AMD EPYC).", "Our DFT code, HSE06 single point with band energies, 2 runs (8 atoms, 75 k-points): 2.6 min (bands at 5 k-points) and 2.8 min (bands at 3 k-points) on 16 vCPUs (AMD EPYC).", "Our DFT code, HSE06 single point (8 atoms, 75 k-points): 73 s on 16 vCPUs (AMD EPYC).", "Our DFT code, r²SCAN single point with band energies (8 atoms, 100 k-points, bands at 4 k-points): 16 s on 4 vCPUs (AMD EPYC).", "Our DFT code, r²SCAN DFPT permittivity and Born charges with their ground state (8 atoms, 45 k-points): 3.2 min on 16 vCPUs (AMD EPYC).", "Our DFT code, r²SCAN DFPT Γ-point phonons with their ground state (8 atoms, 45 k-points): 16 min on 16 vCPUs (AMD EPYC).", "pydefect, finite-size charge corrections, 3 runs: 2 to 3 s each on 4 vCPUs (AMD EPYC), summing to 8 s.", "Its runs, timed or not, include those on the perfect crystal, and any on an element, but not those behind its hull of competing phases."]}}